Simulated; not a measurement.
{"formula": "KGaH4", "space_group": "Pnma", "property": "Seebeck coefficient against doping and temperature", "of": {"carriers": "electrons"}, "method": {"name": "Boltzmann equation at a constant relaxation time, on r²SCAN's bands with spin–orbit coupling", "program": "Our DFT code and BoltzTraP2 26.3.1", "known_error": "In our only tests with gaps over 1 eV in r²SCAN, on three oxides and TiCoSb, whose gaps reach 2.2 eV, it fell short of all 14 measured coefficients, typically by a third. Our checks add no k-points between the lines that a note describes, so a value can occasionally be off by several times what they show, above all where many bands cross near an edge, as in a supercell."}, "notes": ["Each mass is that of one parabolic band with as many electrons and the same conductivity or Seebeck coefficient.", "The values without an axis are for grains of all orientations side by side.", "While one sign of carrier conducts, the coefficient depends on how the relaxation time changes with energy, and not on its length. The second set of values has scattering in proportion to the density of states, which in doped crystals missed measurements by more, nearly always falling short, and sometimes had the wrong sign.", "The highest power factor is sought among the dopings of 10¹⁷ to 10²¹ per cm³ that give the coefficient the carriers' own sign, and leave the Fermi level within 0.5 eV of the gap.", "Doping only moves the Fermi level in the static crystal's bands, which is crude at 10²¹ per cm³. Phonon drag and polarons are left out, and whether the crystal can be so doped or so heated isn't calculated.", "The remaining notes are on the crystal's structure and ground state.", "The gap in r²SCAN is typically 20 to 30% too narrow, by our tests."], "values": {"net_doping_per_cm3": [1e+18, 1e+19, 1e+20, 1e+21], "seebeck_coefficient_microvolt_per_K": {"300 K": [-640, -443, -252, -90], "600 K": [-725, -526, -329, -139], "900 K": [-761, -563, -365, -169]}, "seebeck_coefficient_with_scattering_by_density_of_states_microvolt_per_K": {"300 K": [-564, null, null, -70], "600 K": [-677, -479, -286, -118], "900 K": [-730, -532, -335, -150]}, "seebeck_coefficient_by_axis_microvolt_per_K": {"a": {"300 K": [-623, -426, -235, -77], "600 K": [-704, -506, -309, -118], "900 K": [-739, -540, -342, -145]}, "b": {"300 K": [null, null, null, -113], "600 K": [-761, -562, -364, -163], "900 K": [-788, -590, -391, -189]}, "c": {"300 K": [null, null, null, -85], "600 K": [-718, -520, -323, -134], "900 K": [-759, -561, -363, -170]}}, "conductivity_over_relaxation_time_1e18_per_ohm_m_s": {"300 K": [0.024, 0.24, 2.4, 23], "600 K": [0.022, 0.22, 2.2, 21], "900 K": [0.02, 0.2, 2.0, 19]}, "conductivity_over_relaxation_time_by_axis_1e18_per_ohm_m_s": {"a": {"300 K": [0.036, 0.35, 3.4, 28], "600 K": [0.029, 0.29, 2.8, 24], "900 K": [0.024, 0.24, 2.3, 20]}, "b": {"300 K": [null, null, null, 22], "600 K": [0.02, 0.2, 2.0, 23], "900 K": [0.021, 0.21, 2.1, 22]}, "c": {"300 K": [null, null, null, 19], "600 K": [0.019, 0.19, 1.8, 17], "900 K": [0.017, 0.17, 1.7, 15]}}, "fermi_level_above_the_conduction_band_bottom_eV": {"300 K": [-0.12, -0.06, 0.01, 0.11], "600 K": [-0.3, -0.18, -0.06, 0.09], "900 K": [-0.51, -0.33, -0.15, 0.06]}, "conductivity_mass_in_electron_masses": {"300 K": [1.2, 1.2, 1.2, 1.2], "600 K": [1.3, 1.3, 1.3, 1.3], "900 K": [1.4, 1.4, 1.4, 1.5]}, "seebeck_mass_in_electron_masses": {"300 K": [3.1, 3.1, 3.2, 3.2], "600 K": [3.0, 3.0, 3.0, 2.7], "900 K": [2.7, 2.7, 2.6, 2.4]}, "highest_power_factor_over_relaxation_time_1e10_W_per_m_K2_s": {"300 K": 22, "600 K": 42, "900 K": 55}, "doping_at_that_power_factor_per_cm3": {"300 K": 5e+20, "600 K": 7e+20, "900 K": 9e+20}, "seebeck_coefficient_at_that_power_factor_microvolt_per_K": {"300 K": -136, "600 K": -170, "900 K": -178}, "gap_of_these_bands_eV": 5.56}, "structure": {"cell": {"a": 8.944, "b": 5.511, "c": 7.213}, "sites": [["K", "4c", 0.1793, 0.25, 0.1651], ["Ga", "4c", 0.0668, 0.25, 0.6905], ["H", "4c", 0.1998, 0.25, 0.546], ["H", "4c", 0.4078, 0.25, 0.904], ["H", "8d", 0.0835, 0.0175, 0.8198]], "relaxed_in": "r²SCAN", "starting_structure": "a measured one, of the deuterated compound, from the Crystallography Open Database"}, "ground_state": {"method": "r²SCAN", "program": "our DFT code", "energy_above_hull_meV_per_atom": 0, "magnetic_order": "none"}, "notes_on_the_results": {"notes": ["The bands have a gap of 5.56 eV, against a gap of 5.56 eV without spin–orbit coupling.", "Within 0.3 eV of their bottom, the conduction bands have minima at a point near k = (0.33, 0, 0) (2 valleys) and at the zone-boundary point k = (0, 0, 0.5) (one valley, shared by 2 bands, 0.03 eV higher). Here k is in the reciprocal axes of the conventional cell. Valleys with a barrier of under 15 meV between them count as one. Where two bands cross, the interpolation can make the crossing look like a valley.", "The sums count the calculated bands' states within 1.2 eV of the band edges, with BoltzTraP2's limit on the Fermi function's argument (fd._FD_XMAX) set to 60. For the second set, our script finds the mean squared velocity at each energy in bins of 0.005 meV, on up to eight randomly shifted k-meshes.", "BoltzTraP2 interpolated the bands from 680 k-points that symmetry leaves distinct, and misses further points near the edges by about 1 meV. The crystal's lattice planes lie up to 8.9 Å apart, so each k-point near a band edge was put on a line of 12 across the zone, at right angles to those planes. As a check, the sums were repeated with lines of half as many, and with a Fourier series that is smoother from one line to the next, each time with other random shifts. That changes the given tables of Seebeck coefficients and conductivities by 5% or less, with a coefficient's size taken as at least 86 μV/K and at most 500. Any that it changes by over 5%, or doesn't give, is null, as is an axis's coefficient wherever its conductivity is. So is any mass or power factor that rests on one, or itself changes by over 10%, or whose best doping isn't settled.", "The remaining notes are on the crystal's structure and ground state.", "An estimate puts this formula's other structure higher. It rests on a stored DFT result in ABINIT's r²SCAN, shifted by a fit to the scale of our DFT code's r²SCAN. Only the shift depends on a structure that a learned potential relaxed."]}, "run_times": {"this_property": ["Our DFT code, r²SCAN+SOC single point with band energies, 4 runs (24 atoms, 36 k-points): from 5 s (bands at 4 k-points) to 54 s (bands at 179 k-points) on 16 vCPUs (AMD EPYC), summing to 1.8 min.", "Our DFT code, r²SCAN+SOC single point with band energies, 2 runs (24 atoms, 36 k-points): 57 s (bands at 206 k-points) and 2.8 min (bands at 205 k-points) on 16 vCPUs (Intel Xeon).", "BoltzTraP2, band interpolation and Boltzmann transport, 3 runs (24 atoms, 18 bands): from 24 s to 64 s (both of those: 680 irreducible k-points) on 4 vCPUs (AMD EPYC), summing to 1.9 min.", "BoltzTraP2, band interpolation and search for valleys (24 atoms, 18 bands, 275 irreducible k-points): 8 s on 4 vCPUs (AMD EPYC).", "Together these used 97 vCPU-minutes."]}}